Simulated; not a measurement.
{"formula": "CrRh5As", "space_group": "P4/mmm", "property": "orbital make-up of the electronic states", "method": {"name": "r²SCAN, with Löwdin's projections of the states", "program": "our DFT code", "known_error": "In our tests on 61 crystals, our DFT code and VASP agreed within 0.05 eV on a centre and 1 point on a share nine times in ten, but another choice of orbitals often changes a share by 10 to 60% of itself, and typically moves a centre by 0.1 eV, or by 0.3 for an early metal's d and 0.7 for a metal's p."}, "notes": ["Our DFT code projects the states on free atoms' orbitals, made orthogonal by Löwdin's method, and our own script averages over energy, so counts and shares are approximate.", "A shell's centre is the mean energy of the middle 80% of its filled states, over all its element's atoms, and its marks are the means around their 10% and 90% points. Its count includes its share of the bonds, so a formally empty shell has one too.", "Energies are from the Fermi level, and states are counted down to −12 eV, or −17 for Cr 3d, As 4s and As 4p. A shell may have gaps between its marks, so its centre is a mean and needn't be a level. Weight in a distant band can pull a mark far out, and the centre too.", "Densities of states are of both spins, and are converged to about 5%, except beside narrow peaks and in dips. Those at the Fermi level are averaged over about 0.1 eV, so beside a steep edge they take in its tail.", "The rest of the states lies in shells that aren't named, such as most elements' outer s, or in no orbital, as between the atoms. Most metals' empty p shells aren't projected on, so their neighbours' counts and shares take in part of that weight.", "The remaining notes are on the crystal's structure and ground state.", "r²SCAN puts the magnetic metals Cr, Fe and Co too low in energy beside many of their compounds, so one that has been made can seem unstable, most of all where that element is among its competing phases.", "r²SCAN can give a metal moments that are too large, or that the real one lacks, and can choose the wrong order."], "structure": {"cell": {"a": 3.869, "c": 6.726}, "sites": [["Cr", "1a", 0, 0, 0], ["Rh", "1c", 0.5, 0.5, 0], ["Rh", "4i", 0, 0.5, 0.2721], ["As", "1d", 0.5, 0.5, 0.5]], "relaxed_in": "r²SCAN", "starting_structure": "a calculated one from the Open Quantum Materials Database"}, "values": {"filled_shells": {"Cr 3d": {"electrons_per_atom": 4.8, "centre_eV": -2.33, "lower_mark_eV": -4.6, "upper_mark_eV": -0.5}, "Rh 4d": {"electrons_per_atom": 8.2, "centre_eV": -2.82, "lower_mark_eV": -5.1, "upper_mark_eV": -0.8}, "As 4s": {"electrons_per_atom": 1.5, "centre_eV": -12.63, "lower_mark_eV": -13.1, "upper_mark_eV": -6.9}, "As 4p": {"electrons_per_atom": 3.4, "centre_eV": -5.13, "lower_mark_eV": -6.7, "upper_mark_eV": -1.6}}, "states_at_the_fermi_level_per_eV_per_atom": 0.79, "mean_states_per_eV_per_atom_in_ranges_from_the_fermi_level": {"−1.5 to 0 eV": 1.15, "−0.3 to 0 eV": 0.75, "0 to 0.3 eV": 0.92, "0 to 1.5 eV": 0.67}, "shares_at_the_fermi_level_percent": {"Rh 4d": 79, "Cr 3d": 14, "As 4p": 2, "the rest": 5}, "states_at_the_fermi_level_per_eV_per_atom_of_its_element": {"Cr 3d": 0.75, "Rh 4d": 0.87, "As 4s": 0.017, "As 4p": 0.14}}, "ground_state": {"method": "r²SCAN", "program": "our DFT code", "energy_above_hull_meV_per_atom": 94, "magnetic_order": "antiferromagnetic"}, "notes_on_the_results": {"notes": ["Within 1.5 eV of the Fermi level the density of states, per eV and atom and averaged over about 0.1 eV, is highest (1.58) at −1.00 eV. Within 1.5 eV of the Fermi level it is lowest (0.16) at +1.45 eV."]}, "run_times": {"this_property": ["Our DFT code, r²SCAN single point with density of states (14 atoms, 7×7×7 k-mesh, 13×13×13 k-mesh for the density of states, spin-polarised): 27 s on 16 vCPUs (AMD EPYC)."]}}